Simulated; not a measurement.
{"formula": "CaSiO3", "space_group": "P2_1/c", "property": "point defect", "of": {"defect": "Cl on O's site", "site": ["O", "4e", 0.2369, 0.6278, 0.0099]}, "method": {"name": "r²SCAN supercell at one k-point, searched from several starting structures in PBEsol, relaxed in VASP, given its energies by single points in our DFT code, corrected for its size, and set against HSE06's band edges", "program": "VASP 6.6.1 for the supercells' structures, with our DFT code for their energies, our DFT code for the band edges and the permittivity, and pydefect 0.10.1 for the correction", "known_error": "Twenty donors' levels were 0.15 eV from measured ones on average, but the seven deeper than 0.1 eV were 0.4 off and the worst 1.4; formation energies were 0.5 eV off for Schottky and Frenkel pairs, nearly all in halides, and a like calculation of neutral oxygen vacancies was 0.8 eV off. All those tests but the oxygen vacancies' had VASP's energies for the supercells, and not our DFT code's. The cells weren't relaxed again in our DFT code, which would usually change the energies only slightly. A capture's relaxation and emission peak are more sensitive to that."}, "notes": ["The remaining notes are on the crystal's structure and ground state.", "The gap in r²SCAN is typically 20 to 30% too narrow, by our tests."], "caution": "Some of these results are doubtful; see the notes after them.", "values": {"host_band_gap_eV": 6.71, "stable_charges": [1, -1], "transition_levels": [{"charges": "+1/-1", "above_valence_band_eV": 4.98, "below_conduction_band_eV": 1.72}], "formation_energy_with_fermi_level_at_valence_band_top_eV": {"+1": -1.88, "0": 3.25, "-1": 8.09}, "formation_energy_with_fermi_level_in_mid_gap_eV": 1.47, "growth_for_these_energies": {"favours_the_defect": "most", "chemical_potentials_from_elements_at_0_K_eV": {"Cl": -2.73, "O": -4.53}, "in_equilibrium_with": ["elemental Si", "solid SiO₂ from the Materials Project", "solid Ca₂SiO₃Cl₂ from the Materials Project"]}, "capture_of_a_carrier": {"charge_before": -1, "captures": "hole", "zero_phonon_line_eV": 4.83, "relaxation_energy_eV": 1.7, "mean_phonon_energy_meV": null, "huang_rhys_factor": null, "classical_barrier_to_nonradiative_capture_eV": null, "emission_peak_if_radiative_eV": 3.13, "emission_width_at_300_K_eV": 0.84}}, "structure": {"cell": {"a": 7.075, "b": 7.32, "c": 15.417, "beta": 95.51}, "sites": [["Ca", "4e", 0.0289, 0.1246, 0.2527], ["Ca", "4e", 0.2601, 0.6266, 0.5998], ["Ca", "4e", 0.2632, 0.1218, 0.602], ["Si", "4e", 0.2306, 0.1584, 0.9075], ["Si", "4e", 0.2306, 0.5924, 0.9076], ["Si", "4e", 0.4434, 0.6238, 0.3015], ["O", "4e", 0.0346, 0.6392, 0.8494], ["O", "4e", 0.0358, 0.1124, 0.8479], ["O", "4e", 0.2337, 0.1223, 0.0092], ["O", "4e", 0.2369, 0.6278, 0.0099], ["O", "4e", 0.2725, 0.1242, 0.39], ["O", "4e", 0.2997, 0.6238, 0.2144], ["O", "4e", 0.3299, 0.1253, 0.201], ["O", "4e", 0.4063, 0.6967, 0.8644], ["O", "4e", 0.4076, 0.0556, 0.8642]], "relaxed_in": "r²SCAN", "starting_structure": "a measured one from the Crystallography Open Database"}, "ground_state": {"method": "r²SCAN", "program": "our DFT code", "energy_above_hull_meV_per_atom": 0, "magnetic_order": "none"}, "notes_on_the_results": {"notes": ["Charges from +1 to −1 were calculated, in a supercell of 120 atoms whose images lie 10.2 Å apart. There, at one mean-value k-point, away from Γ, VASP relaxed 13 defect structures with PBEsol, and then, with r²SCAN, the best at each charge that the defect held. A relaxation stops, often at its first step in the second functional, once it is predicted to gain under 4 meV more in the first or 8 meV in the second, and that gain is counted. One that runs out of steps may have up to 50 meV left. The size correction (after Kumagai and Oba) uses a static permittivity of 6.8 to 7.3 by axis. Of three sites it is on the one that is lowest at a charge of +1, by 0.26 and 1.01 eV in PBEsol. Its other charges were started only there, and on another site its levels may differ. Of the nine sites that O has, only three were calculated.", "Aligned by the mean electrostatic potential, HSE06's valence-band top lies 0.81 eV below r²SCAN's, and its conduction-band bottom 0.30 eV above r²SCAN's, whose gap is 5.60 eV with the supercell's settings. Unless it is said below, a deep level stays put while those edges move, so its depth changes by that edge's shift.", "The formation energies and levels are from single points in our DFT code with r²SCAN, at the same k-point, on the structures that VASP relaxed: the perfect cell's and the defect's at charges of +1, 0 and −1. The elements' energies are our DFT code's too, as the chemical potentials are. The structures, the spins, the orbitals that decide which states count and the relaxation that follows a capture are VASP's. So are r²SCAN's own gap and band edges above, and the energy by which the perfect crystal traps a carrier, which therefore compares only roughly with the energies here.", "The level (+1/−1) takes more than one electron at once (negative U), and there the charge 0 lies 0.15 eV higher.", "At a charge of +1, it has 1 Si at 2.11 Å and 2 Ca at 2.58 to 2.69 Å, where O had 1 Si at 1.60 Å and 2 Ca at 2.27 to 2.31 Å, and lies 0.6 Å off the site. At a charge of −1, it has 3 Ca at 2.60 to 2.76 Å, 7 O at 2.65 to 3.06 Å and 3 Si at 2.66 to 2.97 Å, where O had 1 Si at 1.60 Å, 2 Ca at 2.27 to 2.31 Å and 2 O at 2.64 to 2.69 Å, and lies 1.7 Å off the site.", "At a charge of −1 the defect can capture a hole from the valence-band top, which frees 4.83 eV. The atoms then rearrange, by 18.9 amu^½ Å in mass-weighted distance, and give 1.70 eV to phonons, so the emission peaks at 3.13 eV. Of that relaxation, 0.35 eV is the correction for the cell's size, mostly for the ions' polarisation beyond it. The motion and its forces are only those within the cell. An atom moves by 1.5 Å or more, so that distance is too long if a like site lies nearer. By the forces that set off that motion, the phonons' mean energy is 62 meV, and so the Huang–Rhys factor is 28. That makes the band 0.76 eV wide at half its height in the cold, and 0.84 eV at 300 K. The two states' parabolas cross 1.4 eV up, which is the classical barrier to capture without light. Any error in HSE06's gap passes into these energies. This capture is at the level (0/−1), 4.83 eV above the valence-band top and 1.88 eV below the conduction-band bottom. That isn't among the levels above, since the state at a charge of 0 misses being stable by 0.15 eV where it comes nearest. In that state, with one unpaired electron and 66% of the atoms' spin on one Si and one Cl, it has 2 Si at 2.47 to 3.01 Å, 3 Ca at 2.60 to 2.82 Å and 3 O at 2.84 to 2.98 Å, where O had 1 Si at 1.60 Å, 2 Ca at 2.27 to 2.31 Å and 1 O at 2.74 Å, and lies 1.2 Å off the site. One pair of parabolas doesn't describe so long a move, so the phonons' energy, the Huang–Rhys factor and the barrier can't be trusted. The hole is taken from its band's edge, though by this method it first traps itself in this crystal, by 1.19 eV, which would lower the zero-phonon line by as much. In our tests in GaN, this method's emission peaks were 0.15 to 0.9 eV too low.", "Cl₂ and O₂ are taken as no richer than at 1000 K and 1 bar, and all else is at 0 K. With the Fermi level less than 1.88 eV above the valence-band top its energy is below zero, so it would form until it had pushed the Fermi level back. The supercell's shape and volume were held, and the strain around this Cl reaches its images, so the formation energies may be too high or too low.", "Only the nearest neighbours are listed, so longer bonds may be left out. HSE06 often makes so wide a gap too narrow, by a few tenths of an eV or, in the widest, by over 2 eV, so levels may lie further from one edge or both than is given, and one just inside the true gap may be missed. The edges' error also passes into the formation energies of charged states, and of those with a shallow or localised carrier."]}, "run_times": {"this_property": ["Our DFT code, r²SCAN single point (60 atoms, 18 k-points): 12 s on 16 vCPUs (AMD EPYC).", "Our DFT code, r²SCAN single point, 4 runs (120 atoms, 1 k-point): from 41 s (charged cell) to 3.4 min (spin-polarised) on 4 vCPUs (Intel Xeon), summing to 7.2 min.", "Our DFT code, HSE06 single point with band energies (60 atoms, 8 k-points, bands at 1 k-point): 2.9 min on 32 vCPUs (AMD EPYC).", "Our DFT code, r²SCAN single point with band energies (60 atoms, 24 k-points, bands at 4 k-points): 21 s on 16 vCPUs (AMD EPYC).", "Our DFT code, r²SCAN DFPT Γ-point phonons, permittivity and Born charges with their ground state (60 atoms, 18 k-points, further k-points of its own for the field's response): 5.3 min on 16 vCPUs (AMD EPYC).", "pydefect, finite-size charge corrections, 13 runs: 2 to 4 s each on 4 vCPUs (AMD EPYC), summing to 38 s.", "Its runs, timed or not, include those on the perfect crystal, and any on an element, but not those behind its hull of competing phases."]}}